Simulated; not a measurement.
{"material": "amorphous Si₆₄Ba₃₆ oxynitride with 49% N", "family": "silicate glasses and oxynitrides", "design": {"base": "Si", "second": "Ba", "second_percent": 36, "third": null, "third_percent": 0, "fourth": null, "fourth_percent": 0, "nitrogen": 49}, "nominal_atomic_percent": {"Ba": 15.54, "N": 27.85, "O": 28.99, "Si": 27.62}, "method": "One cell of this glass, which learned potentials quenched from the melt and DFT then relaxed. One cell's values scatter about the glass's. Springs kept the hot anions from pairing. So fast a quench leaves more disorder than a real glass has, and the composition may really crystallise or unmix. VASP then calculated the cells in r²SCAN+rVV10 at one k-point, without spin. A cell counts as relaxed if no force is over 0.15 eV/Å. A learned potential proposes how the ions follow a strain or a field, and directions in which it slides are pinned. That can leave one cell's modulus a fifth too high. The moduli are Voigt's averages, an upper bound. Neighbours are counted within 1.32 times the cation's usual distance to its three nearest anions, and their means are over the cations. The mean bond length averages each kind of bond's median. The formation energy is from the elements' crystals and molecules, whose runs had their own cutoff and k-meshes, with no correction. The electrons' responses are plain r²SCAN's. The spectrum is of independent electrons on a finer mesh, with the empty bands raised by HSE06's shift. Tauc's line is fitted where α is 30,000 to 200,000 per cm, and no gap is given where it ends well below the cells' lowest transitions. The index is at 633 nm, from ε∞ in a finite field, with that spectrum's dispersion.", "check_against_measurements": {"summary": "Against measurements on dense films and bulk glasses of oxides and oxynitrides, this method's mean error, and its root-mean-square error in a change, were: density 1% low and 5% (45 cases); Young's modulus 18% low and 21% (29 cases); index 1% high and 3% (34 cases); dielectric constant κ 3% low and 37% (76 cases); Tauc gap 13% low and 23% (31 cases, and 1 with no value). Over amorphous materials of all sorts, they were 1% high and 2% for 50 bond lengths, and 1% high and 13% for 53 coordination numbers. No formation energy or thermal conductivity was compared.", "properties": {"density": {"bar": "met", "least_change_taken_as_resolved": "12%"}, "Young's modulus": {"bar": "missed, with an error in a change of 21% (23% among films), against a bar of 11% and 64% for predicting no change", "least_change_taken_as_resolved": "26%"}, "refractive index": {"bar": "missed, with an error in a change of 4.1% among films, against a bar of 3.5% and 19% for predicting no change", "least_change_taken_as_resolved": "7%"}, "dielectric constant κ": {"bar": "missed, with an error in a change of 37% (45% among films), against a bar of 15% and 90% for predicting no change", "least_change_taken_as_resolved": "57%"}, "Tauc gap": {"bar": "missed, with an error in a change of 23%, against a bar of 9% and 39% for predicting no change", "least_change_taken_as_resolved": "26%"}, "mean bond length": {"bar": "missed, with an error in a change of 2.7% among films, against a bar of 2% and 22% for predicting no change", "least_change_taken_as_resolved": "4%"}, "mean coordination number": {"bar": "missed, with an error in a change of 13% (15% among films), against a bar of 10% and 69% for predicting no change", "least_change_taken_as_resolved": "17%"}}}, "atoms_in_the_cell": {"Ba": 16, "N": 28, "O": 28, "Si": 27}, "density_g_per_cm3": 4.058, "youngs_modulus_gpa": 78.891, "mean_coordination": 5.279, "mean_bond_length_angstrom": 2.323, "formation_energy_ev_per_atom": -2.15, "static_dielectric_constant": 11.973, "refractive_index": 1.847, "tauc_gap_ev": 4.366, "bulk_modulus_gpa": 71.898, "shear_modulus_gpa": 29.948, "electronic_dielectric_constant": 3.315, "hse06_gap_between_levels_at_gamma_ev": 3.664, "failures": [], "structure_from_the_learned_potential": {"cubic_cell_side_angstrom": 11.589, "positions_angstrom": {"Ba": [[7.429, 5.362, 4.203], [0.323, 0.932, 11.467], [0.4, 4.562, 5.019], [2.77, 6.398, 7.603], [1.182, 0.136, 4.03], [10.764, 0.682, 8.096], [6.55, 7.74, 7.864], [7.262, 7.629, 0.09], [3.845, 10.95, 7.611], [3.303, 6.098, 0.274], [11.001, 7.271, 2.709], [11.178, 5.339, 10.727], [4.578, 0.893, 3.351], [8.545, 1.416, 4.258], [7.642, 1.549, 0.184], [8.831, 4.744, 7.586]], "N": [[7.167, 10.473, 0.004], [9.268, 7.383, 7.396], [3.365, 0.505, 0.625], [11.589, 8.38, 8.858], [3.746, 2.526, 10.093], [3.065, 8.984, 0.101], [4.645, 10.263, 10.309], [0.247, 7.818, 0.243], [4.742, 4.993, 2.727], [2.267, 3.106, 0.394], [7.249, 3.783, 2.063], [2.962, 5.618, 4.5], [0.708, 10.047, 10.719], [4.847, 10.015, 1.698], [7.287, 10.121, 9.054], [0.851, 2.817, 9.436], [4.475, 3.301, 5.197], [10.605, 8.659, 5.089], [9.484, 8.889, 10.085], [2.686, 2.951, 3.215], [4.846, 2.524, 7.508], [0.29, 1.958, 2.257], [7.515, 6.079, 9.561], [0.443, 4.567, 2.084], [7.5, 9.166, 2.586], [1.713, 9.658, 2.133], [2.731, 8.743, 8.905], [5.982, 0.97, 9.762]], "O": [[5.187, 7.337, 4.3], [3.622, 9.558, 4.047], [8.165, 4.083, 11.118], [6.226, 3.593, 9.489], [9.026, 5.864, 1.387], [9.833, 9.98, 7.36], [0.394, 5.133, 7.871], [6.089, 9.72, 4.929], [7.993, 7.863, 5.019], [4.254, 8.583, 6.465], [3.002, 1.072, 5.856], [10.713, 11.542, 5.454], [9.95, 3.464, 3.701], [8.513, 10.401, 4.979], [2.205, 3.406, 6.99], [4.952, 2.721, 1.088], [2.335, 5.0, 9.906], [6.156, 5.051, 6.665], [5.812, 5.056, 0.121], [7.193, 2.853, 5.83], [9.778, 3.266, 1.092], [3.484, 7.518, 2.447], [4.804, 7.456, 10.116], [1.269, 10.882, 8.114], [11.158, 2.877, 6.961], [9.434, 0.035, 10.414], [6.854, 0.269, 2.383], [9.803, 6.009, 5.12]], "Si": [[4.055, 6.425, 3.532], [3.371, 9.188, 2.408], [8.472, 10.313, 10.267], [9.546, 7.494, 5.72], [7.549, 9.268, 4.245], [2.253, 3.412, 10.211], [5.705, 4.141, 1.537], [10.014, 10.11, 5.677], [4.755, 8.786, 4.983], [1.542, 3.195, 1.994], [6.872, 4.81, 10.333], [11.156, 8.728, 10.538], [10.845, 3.322, 2.367], [1.284, 9.566, 9.027], [3.481, 2.503, 6.414], [3.97, 10.573, 0.287], [8.528, 4.363, 1.124], [5.204, 2.325, 9.199], [6.655, 10.36, 1.728], [3.843, 8.739, 10.134], [9.965, 8.595, 8.299], [5.801, 3.504, 6.355], [3.673, 2.077, 0.182], [0.725, 3.545, 7.889], [1.408, 9.144, 0.514], [3.627, 4.123, 3.936], [6.185, 10.929, 10.047]]}}, "structure_relaxed_by_dft": {"cubic_cell_side_angstrom": 11.581, "positions_angstrom": {"Ba": [[7.465, 5.328, 4.193], [0.302, 0.935, 11.463], [0.387, 4.539, 4.997], [2.681, 6.449, 7.606], [1.209, 0.133, 4.086], [10.709, 0.69, 8.101], [6.525, 7.685, 7.802], [7.164, 7.637, 0.057], [3.849, 10.975, 7.653], [3.25, 6.083, 0.286], [10.934, 7.237, 2.707], [11.124, 5.362, 10.68], [4.59, 0.908, 3.334], [8.586, 1.403, 4.27], [7.642, 1.558, 0.177], [8.85, 4.714, 7.606]], "N": [[7.174, 10.472, 0.016], [9.254, 7.367, 7.413], [3.387, 0.494, 0.607], [0.009, 8.366, 8.866], [3.74, 2.539, 10.073], [3.07, 8.973, 0.102], [4.675, 10.215, 10.305], [0.254, 7.814, 0.273], [4.75, 5.004, 2.718], [2.247, 3.077, 0.384], [7.242, 3.769, 2.034], [2.942, 5.626, 4.473], [0.723, 10.033, 10.723], [4.867, 10.014, 1.701], [7.298, 10.083, 9.062], [0.835, 2.797, 9.418], [4.474, 3.321, 5.189], [10.609, 8.64, 5.111], [9.487, 8.871, 10.108], [2.69, 2.954, 3.2], [4.86, 2.53, 7.493], [0.269, 1.963, 2.281], [7.513, 6.096, 9.55], [0.443, 4.566, 2.059], [7.532, 9.159, 2.582], [1.739, 9.673, 2.137], [2.722, 8.767, 8.904], [5.97, 0.954, 9.737]], "O": [[5.188, 7.338, 4.328], [3.629, 9.562, 4.054], [8.161, 4.085, 11.085], [6.234, 3.58, 9.481], [9.003, 5.874, 1.371], [9.842, 9.963, 7.379], [0.348, 5.111, 7.873], [6.1, 9.715, 4.918], [7.996, 7.84, 5.021], [4.251, 8.619, 6.482], [3.023, 1.068, 5.852], [10.711, 11.535, 5.471], [9.894, 3.518, 3.648], [8.523, 10.382, 4.987], [2.2, 3.402, 6.985], [4.942, 2.728, 1.073], [2.294, 5.002, 9.902], [6.176, 5.065, 6.662], [5.801, 5.066, 0.104], [7.201, 2.871, 5.794], [9.777, 3.271, 1.044], [3.534, 7.53, 2.43], [4.756, 7.399, 10.095], [1.245, 10.898, 8.114], [11.142, 2.859, 6.931], [9.432, 0.03, 10.438], [6.879, 0.282, 2.393], [9.809, 5.988, 5.147]], "Si": [[4.064, 6.431, 3.532], [3.393, 9.198, 2.415], [8.478, 10.288, 10.28], [9.544, 7.478, 5.742], [7.561, 9.251, 4.249], [2.232, 3.406, 10.198], [5.698, 4.15, 1.522], [10.02, 10.092, 5.698], [4.755, 8.796, 4.995], [1.533, 3.188, 1.992], [6.863, 4.82, 10.31], [11.159, 8.719, 10.549], [10.825, 3.335, 2.339], [1.272, 9.577, 9.025], [3.493, 2.513, 6.402], [3.988, 10.55, 0.281], [8.516, 4.365, 1.104], [5.2, 2.324, 9.183], [6.674, 10.358, 1.74], [3.832, 8.713, 10.128], [9.957, 8.573, 8.32], [5.805, 3.519, 6.341], [3.668, 2.07, 0.168], [0.715, 3.525, 7.875], [1.416, 9.139, 0.531], [3.619, 4.132, 3.926], [6.197, 10.91, 10.037]]}}, "run_times": ["melt and quench on the learned potential PET-MAD-S 1.6 (with VASP's single points, to correct its pressure), 6 runs (99 to 102 atoms): 5,665 to 8,464 s each on 4 vCPUs (AMD EPYC).", "r²SCAN+rVV10 relaxation in VASP, 6 runs (99 to 102 atoms): 362 to 2,403 s each on 16 vCPUs (AMD EPYC).", "r²SCAN response to a field in VASP, 4 runs (99 to 102 atoms): 1,705 to 1,899 s each on 16 vCPUs (AMD EPYC).", "r²SCAN+rVV10 force constants in VASP, 4 runs (99 to 102 atoms): 502 to 885 s each on 16 vCPUs (AMD EPYC, Intel Xeon).", "r²SCAN+rVV10 elastic constants in VASP, 6 runs (99 to 102 atoms): 849 to 1,385 s each on 16 vCPUs (AMD EPYC, Intel Xeon).", "HSE06 levels in VASP, 4 runs (99 to 102 atoms): 196 to 296 s each on 16 vCPUs (AMD EPYC, Intel Xeon).", "r²SCAN optical spectrum in VASP, 4 runs (99 to 102 atoms): 685 to 1,189 s each on 16 vCPUs (AMD EPYC)."]}